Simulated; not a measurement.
{"formula": "SrCaAsI", "space_group": "R3m", "property": "effective masses", "method": {"name": "r²SCAN+rVV10 without spin–orbit coupling or phonons, as the bare bands' conductivity masses, averaged over each edge's carriers at 300 K", "program": "The DFT code and BoltzTraP2 26.3.1", "known_error": "In our tests against HSE06 with spin–orbit coupling, r²SCAN's mean masses were 8% off for the electrons of 12 semiconductors and 13% off for the holes of nine, which were mostly too light."}, "notes": ["A carrier's mass is the harmonic mean over directions.", "The distance to the next band is the least at one k-point, among the states within 0.1 eV of the edge.", "Spin–orbit coupling on its heavy atoms can change the masses markedly.", "Spin–orbit coupling splits a degenerate valence top, and can make the holes' density-of-states mass lighter.", "Coordinates of k are in the reciprocal axes of the conventional cell.", "The remaining notes are on the crystal's structure and ground state.", "The gap in r²SCAN+rVV10 is typically 20 to 30% too narrow, by our tests."], "structure": {"cell": {"a": 4.475, "c": 22.756}, "sites": [["Sr", "3a", 0, 0, 0], ["Ca", "3a", 0, 0, 0.4649], ["As", "3a", 0, 0, 0.7379], ["I", "3a", 0, 0, 0.2302]], "relaxed_in": "r²SCAN+rVV10", "starting_structure": "a calculated one from the Open Quantum Materials Database"}, "values": {"electron_mass_mₑ": 0.43, "electron_masses_by_direction_mₑ": {"in the ab plane": 0.43, "along c": 0.45}, "electron_density_of_states_mass_mₑ": 1.1, "effective_density_of_conduction_states_at_300_K_per_cm3": 2.8e+19, "conduction_bottom_at": "zone-boundary point k = (0, 0.5, 1)", "distance_to_the_next_conduction_band_eV": 1.38, "hole_mass_mₑ": 2.1, "hole_masses_by_direction_mₑ": {"in the ab plane": 1.8, "along c": 2.8}, "hole_density_of_states_mass_mₑ": 3.0, "effective_density_of_valence_states_at_300_K_per_cm3": 1.3e+20, "valence_top_at": "Γ", "distance_to_the_next_valence_band_eV": 0.0}, "ground_state": {"method": "r²SCAN+rVV10", "program": "dft", "energy_above_hull_meV_per_atom": 6, "magnetic_order": "none"}, "notes_on_the_results": {"notes": ["Two bands meet at the valence top, to within 5 meV."]}, "run_times": {"this_property": ["r²SCAN+rVV10 single point with band energies, 4 runs (4 atoms, 64 k-points): from 12 s (bands at 58 k-points) to 34 s (bands at 246 k-points) on 4 vCPUs (Intel Xeon), summing to 1.8 min.", "r²SCAN+rVV10 single point with band energies, 2 runs (4 atoms, 64 k-points, bands at 320 k-points): 8 to 12 s each on 16 vCPUs.", "BoltzTraP2, band interpolation and Boltzmann transport (4 atoms, 3 bands, 655 irreducible k-points): 31 s on 4 vCPUs (Intel Xeon).", "Together these used 14 vCPU-minutes."]}}